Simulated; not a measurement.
{"subject": "Diffusion of one Mo adatom on one layer of pseudomorphic Ir on Cu(111)", "series": ["Adatoms on one layer of pseudomorphic Ir on Cu(111), in which the adatom changes", "Mo adatoms on Cu(111), with a pseudomorphic cap beneath them, in which the cap changes"], "substrate": "The cell has Cu₄₈Ir₁₆ and one adatom, in 10.07 × 10.07 Å at 60°, and is 21.7 Å high. It was cut from the fcc crystal (a = 3.561 Å in r²SCAN+rVV10), with close-packed rows along x, and its lowest 32 atoms are held. The added element's arrangement is a chosen model, begun on the sites that continue the metal's own stacking, and wasn't compared with others, such as mixed, clustered or misfitted ones. The clean slab was relaxed in each semilocal method, also from one random shake, which found nothing lower by over 0.02 eV. The lowest site's slab was also relaxed without its adatom. That found nothing lower in PBEsol and RPBE. It ended under that clean slab, by 0.23 eV in r²SCAN+rVV10 (with atoms moved by up to 0.8 Å). So there adsorption energies count from that reconstructed layer, which this cell's size may select, and whose arrangement the site may or may not share. The clean surface's other values, the changes from it and the names of places are of the first structure. No other reconstruction was tried, whatever the real face does.", "method": {"r²SCAN+rVV10": "Plane-wave PAW in the DFT code, with a cutoff of 570 eV (the middle of a smooth one), 3 × 3 k-points centred on Γ, Gaussian smearing of 0.15 eV extrapolated to zero, and a dipole correction. Spin is collinear, with a free moment. Each site and saddle is converged to 0.03 eV/Å on DFT's own forces, and each saddle's DFT curvature along its path is negative or nearly zero, unless a doubt says otherwise. Forces had an SCF tolerance of 1e-6 eV an atom, which is looser than the default. Each energy had the default, and the program's search for lower electronic states.", "PBEsol": "Converged in the same way at its own lattice constant (+0.1%), with a cutoff of 420 eV. Its points began at r²SCAN+rVV10's, and it had no search of its own for other sites or paths.", "RPBE": "Converged in the same way at its own lattice constant (+3.2%), with a cutoff of 420 eV. It had a search of its own, from r²SCAN+rVV10's paths.", "search": "The learned potential PET-MAD-S v1.6.0 and then PET-OMAD-S v1.0.0, corrected to this case's 253 r²SCAN+rVV10 points, proposed the structures. From 6 unlike places it found 13 sites and traced 43 paths between sites, and 6 exchanges with one surface atom, of which DFT followed the lowest if it came within about 0.6 eV of the hops. Every energy here is DFT's, but which sites a saddle joins, and the stability of each point in other directions, rest on that corrected potential.", "left_out": "The energies have no zero-point or thermal part, and no spin–orbit coupling. The cell is neutral, and the surface has no defects but those named."}, "known_errors": ["No measurement on a strained, capped, alloyed or partly covered metal was compared. Against 87 measured barriers on flat faces, mostly of metals, r²SCAN+rVV10's median error is 26% (0.08 eV), more often too high than too low, which misses our mark of 20%. Between cases that share an adatom or a substrate and differ by over 0.1 eV, it has the right order in 169 of 186 pairs, with a mean error of 47% of the mean difference. The measurements have errors too, and those of different laboratories sometimes differ severalfold. On the 67 that all three have, the median errors are 25% in r²SCAN+rVV10, 26% in PBEsol and 19% in RPBE.", "Against 26 measured adsorption energies of metal atoms, nearly all on metals, r²SCAN+rVV10's median error is 26% (0.53 eV; always guessing the measured median gives 15%), and it binds too strongly in 21. That misses our mark of 10%.", "A harder search from other starts, begun on another potential, was made for 24 random cases of this sort. It changed none of 31 barriers by over 0.03 eV, and 2 more had a value in only one of the searches. Rearranged structures are only met by chance, and it met one over 0.1 eV below the usual search's lowest in 1 of those cases. In one its lowest site was 1.6 eV (20%) higher.", "In 15 random cases on flat metals, two more layers with a finer k-mesh and more vacuum changed barriers by a mean of 0.01 eV (2% of their mean size) and at most 0.03 eV, and adsorption energies by a mean of 0.04 eV (1% or less of their mean size) and at most 0.14 eV. In 1 case the larger cell gave no barrier. In one more the two cells' lowest sites were unlike structures, 2.8 eV apart.", "In 11 random cases on flat metals, a wider cell changed barriers by a mean of 0.01 eV (3% of their mean size) and at most 0.07 eV, and adsorption energies by a mean of 0.04 eV (1% of their mean size) and at most 0.11 eV. In one more the two cells' lowest sites were unlike structures, 1.1 eV apart."], "meanings": "An adsorption energy is from the clean slab and the free atom, and is negative where the atom binds. A barrier for hopping is the highest saddle on the lowest route that was found from the adatom's lowest site to a copy of it, less that site's energy. A structure counts as rearranged, and not as a site, if an atom of the slab has left its place, or if the adatom lies over 2 Å below where it would touch the slab from above (by covalent radii). In an exchange the adatom takes a surface atom's place, and that atom becomes the adatom. Its barrier also counts from the lowest site.", "energies_eV": {"barrier for hopping, in the easiest direction": {"r²SCAN+rVV10": 0.431, "PBEsol": 0.543, "RPBE": 0.512}, "barrier for exchange with a surface atom": {"r²SCAN+rVV10": 0.705, "PBEsol": 1.132}, "adsorption energy": {"r²SCAN+rVV10": -4.737, "PBEsol": -5.859, "RPBE": -4.707}}, "agreement_between_methods": ["The barrier for hopping spans 0.112 eV among these 3 methods, or 23% of their mean size.", "The adsorption energy spans 1.152 eV among these 3 methods, or 23% of their mean size.", "Of the easiest hop and exchange, the easiest hop is lower in r²SCAN+rVV10 and PBEsol.", "They agree on the sign of each energy that more than one of them gives."], "rates_per_second": {"about": "At 25, 100, 250 and 400 °C, for crossing one copy of that saddle from the site that its barrier counts from, by transition-state theory with no tunnelling or recrossing. The prefactors haven't been checked against measurements, and an error of 0.1 eV in a barrier changes a rate 49-fold at 25 °C and 5.6-fold at 400 °C.", "hopping, in the easiest direction": {"prefactor": "6.2e12, 7.8e12, 1.1e13, 1.4e13 (assumed to be kT/h, so these rates may be tenfold off or more)", "r²SCAN+rVV10": "3.2e5, 1.2e7, 7.7e8, 8.3e9", "PBEsol": "4.1e3, 3.6e5, 6.4e7, 1.2e9", "RPBE": "1.4e4, 9.5e5, 1.3e8, 2.1e9", "fastest_over_slowest": "78, 33, 12, 6.9"}, "exchange with a surface atom": {"prefactor": "6.2e12, 7.8e12, 1.1e13, 1.4e13 (assumed to be kT/h, so these rates may be tenfold off or more)", "r²SCAN+rVV10": "7.5e0, 2.3e3, 1.8e6, 7.4e7", "PBEsol": "4.6e-7, 4.0e-3, 1.4e2, 4.7e4", "fastest_over_slowest": "1.7e7, 5.8e5, 1.3e4, 1.6e3"}}, "routes_in_r²SCAN+rVV10": {"barrier for hopping, in the easiest direction": "Routes of this height span the whole plane. On the corrected potential one of them has 1 move, of 2.5 Å, and advances by (-1.3, 2.2) Å.", "barrier for exchange with a surface atom": "On the corrected potential the Ir atom that is pushed out ends 2.2 Å from where the adatom was."}, "sites_and_saddles_in_r²SCAN+rVV10": {"lowest site": {"nearest_neighbours_A": "2 Ir at 2.34, 1 Ir at 2.35", "height_over_the_clean_slab's_outermost_atom_A": 2.44, "most_displaced_atom_of_the_slab": "Ir, by 0.73 Å", "adatom's_Bader_charge_e": 0.79, "adatom's_Hirshfeld_moment_muB": 0.0, "change_in_the_work_function_eV": -1.53, "atoms_around_the_adatom_A": "Mo 0.00 0.00 0.00; Ir -1.38 0.78 -1.72; Ir -0.02 -1.55 -1.76; Ir 1.32 0.78 -1.78; Ir 2.42 -1.38 -2.55; Ir -0.07 2.82 -2.54; Ir -2.46 -1.41 -2.54; Cu -0.04 0.01 -4.08"}, "saddle of the hop": {"energy_over_the_lowest_site_eV": 0.431, "nearest_neighbours_A": "1 Ir at 2.34, 1 Ir at 2.35, 1 Ir at 2.37", "height_over_the_clean_slab's_outermost_atom_A": 2.1, "most_displaced_atom_of_the_slab": "Ir, by 0.92 Å, with its neighbours 1 Mo at 2.37, 1 Ir at 2.53, 1 Ir at 2.58, 1 Ir at 2.62, 1 Ir at 2.64, 1 Ir at 2.68, 1 Ir at 2.70 Å", "adatom's_Bader_charge_e": 0.85, "adatom's_Hirshfeld_moment_muB": 0.0, "change_in_the_work_function_eV": -1.21, "adatom's_rough_share_of_the_motion_along_the_path": 0.31, "atoms_around_the_adatom_A": "Mo 0.00 0.00 0.00; Ir -1.41 0.16 -1.87; Ir 1.26 0.11 -1.98; Ir -0.02 -2.05 -1.18; Ir -0.05 2.31 -2.01; Ir 2.43 2.24 -1.27; Ir 2.45 -2.07 -2.20; Ir -2.46 -2.11 -2.16; Ir -2.65 2.34 -2.05"}, "saddle of the exchange": {"energy_over_the_lowest_site_eV": 0.705, "nearest_neighbours_A": "1 Ir at 2.35, 1 Ir at 2.43, 1 Ir at 2.47, 1 Ir at 2.55", "height_over_the_clean_slab's_outermost_atom_A": 1.37, "most_displaced_atom_of_the_slab": "Ir, by 2.76 Å, with its neighbours 1 Mo at 2.35, 1 Ir at 2.50, 1 Ir at 2.59, 1 Ir at 2.63 Å", "adatom's_Bader_charge_e": 1.1, "adatom's_Hirshfeld_moment_muB": 0.92, "cell's_moment_muB": 0.82, "adatom's_rough_share_of_the_motion_along_the_path": 0.74, "atoms_around_the_adatom_A": "Mo 0.00 0.00 0.00; Ir -1.03 -1.91 0.90; Ir -1.46 1.44 -1.30; Ir 2.08 -0.60 -1.19; Ir 1.08 1.73 -1.53; Ir -2.83 -0.63 -0.51; Ir 0.97 -2.82 -0.47; Ir -1.40 -2.55 -1.49; Cu -0.26 0.90 -3.55; Cu 0.97 -1.29 -3.42; Cu -1.51 -1.23 -3.58; Ir -0.27 3.82 -1.43; Ir 3.55 1.61 -1.47"}, "end of the exchange": {"nearest_neighbours_A": "1 Ir at 2.40, 1 Ir at 2.45, 1 Ir at 2.47, 1 Ir at 2.50, 1 Ir at 2.59, 1 Ir at 2.64, 1 Ir at 2.72, 2 Cu at 2.76, 1 Cu at 2.77", "height_over_the_clean_slab's_outermost_atom_A": 0.18, "most_displaced_atom_of_the_slab": "Ir, by 2.51 Å, with its neighbours 1 Mo at 2.40, 1 Ir at 2.52, 1 Ir at 2.55, 1 Ir at 2.56 Å", "place": "in the place of the atom that it pushed out", "adatom's_Bader_charge_e": 1.13, "adatom's_Hirshfeld_moment_muB": 0.0, "cell's_moment_muB": 0.33, "atoms_around_the_adatom_A": "Mo 0.00 0.00 0.00; Ir 0.63 -1.16 2.01; Ir -1.20 2.13 -0.22; Ir -2.46 -0.10 -0.26; Ir 1.50 1.99 -0.23; Ir 1.30 -2.22 -0.21; Ir -1.21 -2.26 0.62; Ir 2.58 -0.09 0.84; Cu 0.08 1.38 -2.38; Cu -1.18 -0.79 -2.36; Cu 1.30 -0.76 -2.32; Cu -2.45 1.39 -2.39; Cu 2.61 1.36 -2.38; Cu 0.06 -2.95 -2.40"}, "other site 1": {"energy_over_the_lowest_site_eV": 0.102, "nearest_neighbours_A": "1 Ir at 2.41, 1 Ir at 2.47, 1 Ir at 2.50, 1 Ir at 2.56", "height_over_the_clean_slab's_outermost_atom_A": 1.92, "most_displaced_atom_of_the_slab": "Ir, by 1.17 Å, with its neighbours 1 Ir at 2.56, 1 Ir at 2.59, 1 Ir at 2.60, 1 Ir at 2.61, 1 Ir at 2.64, 1 Ir at 2.68, 1 Mo at 3.01 Å", "adatom's_Bader_charge_e": 0.91, "adatom's_Hirshfeld_moment_muB": 0.86, "cell's_moment_muB": 0.53, "atoms_around_the_adatom_A": "Mo 0.00 0.00 0.00; Ir -0.57 -1.03 -2.11; Ir 0.66 1.46 -1.88; Ir 1.93 -0.69 -1.43; Ir -1.82 1.32 -1.22; Ir 0.62 -2.85 -0.76; Ir -1.98 -2.92 -1.39; Ir -3.13 -0.76 -2.08; Ir 3.23 1.55 -1.87; Ir -0.75 3.57 -1.99; Cu -0.69 0.78 -4.05"}}, "in_the_other_searches": {"RPBE": {"lowest site": {"place": "an hcp hollow (above an atom of the second layer)", "nearest_neighbours_A": "3 Ir at 2.36", "size_of_the_adatom's_moment_muB": 0.0}, "saddle of the easiest hop": {"place": "0.2 Å from a bridge", "nearest_neighbours_A": "2 Ir at 2.37, 1 Ir at 2.48, 1 Ir at 2.82", "size_of_the_adatom's_moment_muB": 0.0}}}, "clean_surface": {"work_function_eV": {"r²SCAN+rVV10": 5.76, "PBEsol": 5.72, "RPBE": 5.53}, "top_layer's_d_band_centre_from_the_Fermi_level_eV": {"r²SCAN+rVV10": {"Ir": -2.49}}}, "free_atom": {"moment_muB": {"r²SCAN+rVV10": 6.0, "PBEsol": 6.0, "RPBE": 6.0}}, "run_times": ["r²SCAN+rVV10 relaxation of a bulk metal in the DFT code (1 atoms): 8 s on 8 vCPUs (AMD EPYC).", "r²SCAN+rVV10 relaxation of a clean slab (64 atoms): 889 s on 16 vCPUs (AMD EPYC).", "search for sites and paths on the learned potential PET-MAD-S v1.6.0 (65 atoms): 4,890 s on 8 vCPUs (AMD EPYC).", "r²SCAN+rVV10 single points that steer the search in the DFT code, 36 runs (65 atoms): 162 to 1,079 s each on 16 vCPUs (AMD EPYC, AMD EPYC 9755, Intel Xeon, Intel Xeon 6975P-C).", "search for sites and paths on the learned potential PET-OMAD-S v1.0.0, corrected to the DFT points so far, 18 runs (65 atoms): 387 to 2,130 s each on 16 vCPUs (AMD EPYC, Intel Xeon).", "r²SCAN+rVV10 points that settle a minimum, and its search for lower states, in the DFT code, 9 runs (65 atoms): 692 to 2,648 s each on 16 vCPUs (AMD EPYC, AMD EPYC 9755, Intel Xeon, Intel Xeon 6975P-C, Intel Xeon Platinum 8488C).", "r²SCAN+rVV10 points that settle a saddle, and its search for lower states, in the DFT code, 18 runs (65 atoms): 690 to 3,598 s each on 16 vCPUs (AMD EPYC, Intel Xeon).", "r²SCAN+rVV10 single point of a clean slab, with the search for lower states, in the DFT code (64 atoms): 807 s on 16 vCPUs (AMD EPYC).", "r²SCAN+rVV10 states of a free atom in the DFT code (1 atoms): 34 s on 8 vCPUs (AMD EPYC).", "PBEsol relaxation of a bulk metal in the DFT code (1 atoms): 7 s on 8 vCPUs (AMD EPYC).", "PBEsol relaxation of a clean slab, 2 runs (64 atoms): 15 to 177 s each on 16 vCPUs (AMD EPYC).", "PBEsol single point of a clean slab, with the search for lower states, in the DFT code (64 atoms): 260 s on 16 vCPUs (AMD EPYC).", "PBEsol states of a free atom in the DFT code (1 atoms): 10 s on 8 vCPUs (AMD EPYC).", "PBEsol points that settle a minimum, and its search for lower states, in the DFT code (65 atoms): 708 s on 16 vCPUs (Intel Xeon 6975P-C).", "PBEsol points that settle a saddle, and its search for lower states, in the DFT code (65 atoms): 534 s on 16 vCPUs (AMD EPYC).", "RPBE relaxation of a bulk metal in the DFT code (1 atoms): 6 s on 8 vCPUs (AMD EPYC).", "RPBE relaxation of a clean slab, 2 runs (64 atoms): 20 to 181 s each on 16 vCPUs (AMD EPYC).", "RPBE single point of a clean slab, with the search for lower states, in the DFT code (64 atoms): 306 s on 16 vCPUs (AMD EPYC).", "RPBE states of a free atom in the DFT code (1 atoms): 9 s on 8 vCPUs (AMD EPYC).", "RPBE points that settle a minimum, and its search for lower states, in the DFT code (65 atoms): 543 s on 16 vCPUs (Intel Xeon).", "RPBE points that settle a saddle, and its search for lower states, in the DFT code (65 atoms): 2,563 s on 16 vCPUs (Intel Xeon).", "r²SCAN+rVV10 single points that steer the search in the DFT code (65 atoms): 14 s on one H100.", "r²SCAN+rVV10 points that settle a minimum, and its search for lower states, in the DFT code, 3 runs (65 atoms): 65 to 91 s each on one H100.", "r²SCAN+rVV10 points that settle a saddle, and its search for lower states, in the DFT code, 8 runs (65 atoms): 56 to 141 s each on one H100.", "PBEsol points that settle a saddle, and its search for lower states, in the DFT code, 6 runs (65 atoms): 42 to 70 s each on one H100.", "PBEsol points that settle a minimum, and its search for lower states, in the DFT code (65 atoms): 57 s on one H100.", "RPBE points that settle a saddle, and its search for lower states, in the DFT code, 4 runs (65 atoms): 40 to 63 s each on one H100.", "RPBE points that settle a minimum, and its search for lower states, in the DFT code, 2 runs (65 atoms): 58 to 87 s each on one H100.", "search for sites and paths on the learned potential PET-MAD-S v1.6.0, corrected to the DFT points so far (65 atoms): 576 s on 16 vCPUs (Intel Xeon).", "RPBE single points that steer the search in the DFT code (65 atoms): 16 s on one H100.", "search for sites and paths on the learned potential PET-OMAD-S v1.0.0, corrected to the DFT points so far, 2 runs (65 atoms): 102 to 140 s each on 8 vCPUs (AMD EPYC).", "r²SCAN+rVV10 relaxation of a clean slab (64 atoms): 17 s on one H100.", "r²SCAN+rVV10 single point of a clean slab, with the search for lower states, in the DFT code (64 atoms): 32 s on one H100.", "PBEsol relaxation of a clean slab (64 atoms): 10 s on one H100.", "PBEsol single point of a clean slab, with the search for lower states, in the DFT code (64 atoms): 17 s on one H100.", "RPBE relaxation of a clean slab (64 atoms): 10 s on one H100.", "RPBE single point of a clean slab, with the search for lower states, in the DFT code (64 atoms): 18 s on one H100."]}